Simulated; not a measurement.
{"formula": "Ba3Ga4Sn4", "space_group": "Immm", "property": "electric field gradients and quadrupole couplings", "method": {"name": "r²SCAN", "program": "dft", "known_error": "In our tests on 74 crystals, 83 quadrupole couplings of various elements lay typically 10% from the measured ones, and within 25% four times in five, though small ones can be far off."}, "notes": ["The gradients are for atoms at rest. Vzz is the tensor's principal value of largest size. A coupling is the size of eQVzz/h, for the isotope's tabulated quadrupole moment Q (Stone, IAEA, INDC(NDS)-0833, 2021). A site's number counts its element's sites in the structure's order.", "Spin–orbit coupling is left out, which can move the gradients at and beside Sn. In our tests it moved some heavy elements' by next to nothing, and Bi's in Bi₂Se₃ by over half.", "At Ba1, Ba2, Sn1 and Sn2, a coarser mesh of k-points may change the gradient by up to a quarter, or by 0.04 × 10²¹ V/m² where it is small."], "caution": "Some of these results are doubtful; see the notes after them.", "values": {"sites": {"Ba1": {"Vzz_1e21_V_per_m2": -1.54, "asymmetry": 0.31, "isotope": "137Ba", "quadrupole_coupling_size_MHz": 8.78, "highest_NQR_line_MHz": 4.46}, "Ba2": {"Vzz_1e21_V_per_m2": -2.71, "asymmetry": 0.11, "isotope": "137Ba", "quadrupole_coupling_size_MHz": 15.5, "highest_NQR_line_MHz": 7.76}, "Ga1": {"Vzz_1e21_V_per_m2": 3.08, "asymmetry": 0.76, "Vzz_axis": "along a", "isotope": "69Ga", "quadrupole_coupling_size_MHz": 12.7, "highest_NQR_line_MHz": 6.94}, "Ga2": {"Vzz_1e21_V_per_m2": 2.83, "asymmetry": 0.12, "Vzz_axis": "along b", "isotope": "69Ga", "quadrupole_coupling_size_MHz": 11.7, "highest_NQR_line_MHz": 5.87}, "Sn1": {"Vzz_1e21_V_per_m2": -15.2, "asymmetry": 0.74}, "Sn2": {"Vzz_1e21_V_per_m2": -15.5, "asymmetry": 0.03}}}, "structure": {"cell": {"a": 4.675, "b": 5.267, "c": 26.599}, "sites": [["Ba", "2a", 0, 0, 0], ["Ba", "4j", 0.5, 0, 0.1445], ["Ga", "4i", 0, 0, 0.4543], ["Ga", "4j", 0.5, 0, 0.302], ["Sn", "4i", 0, 0, 0.2474], ["Sn", "4j", 0.5, 0, 0.4033]], "relaxed_in": "r²SCAN", "starting_structure": "a calculated one from the Alexandria database"}, "ground_state": {"method": "r²SCAN", "program": "dft", "energy_above_hull_meV_per_atom": 59, "magnetic_order": "none"}, "notes_on_the_results": {"notes": ["At Ga2, a coarser mesh of k-points changes the gradient by 7%.", "By Löwdin's projections, Ga1's p orbital along the axis of Vzz holds 0.68 electrons, and the two across it 0.80 each on average; Ga2's p orbital along the axis of Vzz holds 0.71 electrons, and the two across it 0.74 each on average. These counts move charge from anions to cations, so they compare only between sites with like neighbours, and to about 0.03 electron. In our tests an imbalance of under 0.2 electron followed the gradient poorly."]}, "run_times": {"this_property": ["r²SCAN single point with electric field gradients, 2 runs (11 atoms): 14 s (288 k-points) and 23 s (640 k-points) on 16 vCPUs (AMD EPYC).", "r²SCAN single point (11 atoms, 288 k-points): 19 s on 16 vCPUs (AMD EPYC).", "Together these used 15 vCPU-minutes."]}}